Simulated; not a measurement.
{"formula": "BiPtInO6", "space_group": "P4_2nm", "property": "Bader charges", "method": {"name": "r²SCAN, with Bader's analysis of the density", "program": "our DFT code", "known_error": "In our tests on over 100 crystals, our DFT code's and VASP's mean charges of an element differed by 0.01 e in the median, and by about 0.3 e at most, in perchlorates, where our DFT code's match a calculation with all the electrons."}, "notes": ["A Bader charge is not an oxidation state: in a salt it's usually smaller, and in an alloy it also counts how the atoms share the space.", "Our own script averages the atoms' charges, and gives any maximum of the density on a bond between two like atoms of a non-metal or metalloid to those atoms.", "Electrons between the atoms, as in an electride, count as an atom's unless the density has a maximum there.", "The values leave out spin–orbit coupling."], "caution": "The crystal's structure or ground state is in some doubt; see the notes after the results.", "structure": {"cell": {"a": 4.788, "c": 9.829}, "sites": [["Bi", "2a", 0, 0, 0], ["Pt", "2a", 0, 0, 0.3343], ["In", "2a", 0, 0, 0.6691], ["O", "4c", 0.1858, 0.1858, 0.4937], ["O", "4c", 0.1854, 0.1854, 0.1765], ["O", "4c", 0.2037, 0.2037, 0.835]], "relaxed_in": "r²SCAN", "starting_structure": "a calculated one from the Alexandria database"}, "values": {"mean_charges_e": {"Bi": 2.56, "Pt": 1.76, "In": 2.04, "O": -1.06}, "mean_basin_volumes_Å3": {"Bi": 13.3, "Pt": 12.5, "In": 11.4, "O": 12.6}}, "ground_state": {"method": "r²SCAN", "program": "our DFT code", "energy_above_hull_meV_per_atom": 79, "magnetic_order": "none"}, "notes_on_the_results": {"notes": ["The remaining notes are on the crystal's structure and ground state.", "The ground state's bands, in r²SCAN, touch or overlap only slightly, and that functional can close a real gap.", "Spin–orbit coupling takes the ground state's density of states at the Fermi level from 0.04 to 0.00 per eV per atom."]}, "run_times": {"this_property": ["Our DFT code, r²SCAN single point with Bader charges (18 atoms, 384 k-points): 45 s on 4 vCPUs (AMD EPYC)."]}}